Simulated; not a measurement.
{"formula": "Ti2CoIr2AgAl2", "space_group": "P-4m2", "property": "magnetic ground state among collinear orders", "method": {"name": "r²SCAN", "program": "dft", "known_error": "On metals of V to Ni other than oxides and halides in our tests, it told rightly whether a magnet has a net moment or is an antiferromagnet in 82 of 96, made strong magnets' net moments 14% too large on average, and gave moments to 13 of 22 that have no magnetic order. Its competing phases and elements may have used any of our builds. Put on one zero, their energies agreed within 0.13 meV per atom in nine of ten, but about one magnetic run in fifty ended in another state."}, "notes": ["The moments are spins alone, and a site's is that within a sphere whose radius is about 0.4 of its atom's shortest bond.", "A label such as Ir2 counts that element's sites, in the structure's order.", "The values with spin–orbit coupling rest on a further run, with no atom moved and the spins started along c. All the others leave it out.", "r²SCAN puts the magnetic metals Cr, Fe and Co too low in energy beside many of their compounds, so one that has been made can seem unstable, most of all where that element is among its competing phases.", "Plain r²SCAN's moments in the antiferromagnetic metals that we tested were about right where the measured ones are large, but 1 to 2 μB too high where those are about 2 μB or less. Plain r²SCAN also gives moments, small or large, to many metals that have no magnetic order."], "caution": "Some of these results are doubtful; see the notes after them.", "structure": {"cell": {"a": 4.305, "c": 6.201}, "sites": [["Ti", "2g", 0, 0.5, 0.237], ["Co", "1a", 0, 0, 0], ["Ir", "1b", 0.5, 0.5, 0], ["Ir", "1d", 0, 0, 0.5], ["Ag", "1c", 0.5, 0.5, 0.5], ["Al", "2g", 0, 0.5, 0.7592]], "relaxed_in": "r²SCAN", "starting_structure": "a calculated one from the Open Quantum Materials Database"}, "values": {"magnetic_order": "antiferromagnetic", "kind_of_order_is_decided_in_this_method": true, "net_moment_μB_per_formula_unit": 0.0, "site_moments_μB": {"Co": [1.63, -1.63], "Ir2": [0.09, -0.09]}, "with_spin_orbit": {"sizes_of_spin_moments_μB": {"Co": 1.63}}, "without_it_on_the_same_k_points": {"sizes_of_spin_moments_μB": {"Co": 1.63}}, "list_of_orders": [{"order": "the ground state's order (spins opposed in all of the Co–Co pairs at 4.30 Å and none at 6.20 Å)", "energy_meV_per_magnetic_atom": -13.6}, {"order": "parallel spins", "energy_meV_per_magnetic_atom": 0}, {"order": "spins opposed in all of the Co–Co pairs at 4.30 Å and all at 6.20 Å", "energy_meV_per_magnetic_atom": 35}, {"order": "spins opposed in none of the Co–Co pairs at 4.30 Å and all at 6.20 Å", "energy_meV_per_magnetic_atom": 36}]}, "ground_state": {"method": "r²SCAN", "program": "dft", "energy_above_hull_meV_per_atom": 100}, "notes_on_the_results": {"notes": ["By their coarse meshes of k-points, the list's energies can be several meV off.", "Spins are opposed in all of the Co–Co pairs at 4.30 Å and in none at 6.09 Å. The spins form alternating (110) layers, 3.0 Å apart.", "This is the lowest state found from seven collinear starts. The list's distances and energies, per Co, are from rougher runs with fewer k-points, on the structure relaxed from parallel spins. With the full k-points, and relaxed only where that promised a gain, this state lies 9.1 meV per Co below parallel spins. Relaxing this order promised next to no gain, so its structure is the one to which the parallel start relaxed. The list leaves out further states, from +46 up."]}}